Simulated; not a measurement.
{"material": "I4/mcm Co₂B(101) on Fm-3m PrH₂(111)", "family": "joints between two conductors", "design": {"substrate": "PrH2", "film": "Co2B", "fit": 1}, "method": "Our DFT code. r²SCAN+rVV10 with PAW at 480 eV and a dipole correction, on two stoichiometric slabs that meet at one interface, in vacuum. Each slab is about 12 Å thick. The learned potential PET-MAD, with D3, thins the strained film, relaxes each slab's far face, and searches the placings of a few stored endings. It moves a magnetic metal, and some other magnets, only as a whole, and those thin as a usual metal does. For up to three pairs of endings, DFT then relaxes up to 6 Å on each side of the interface, with the rest of the film rigid, and the same atoms of each slab alone. The values are those of the pair with the highest work of separation less the cost of its two cuts, which is the potential's less what the bare slabs gain in DFT. The crystals were relaxed once beforehand in VASP's r²SCAN+rVV10, and PET-MAD ranked their faces.", "check_against_measurements": {"summary": "The works were compared with published values for 30 pairs. The 6 pairs of solid elements, whose values rest on estimated surface energies, were 0.27 J/m² off (root mean square), but the 24 of a metal on a carbide, nitride or boride, mostly measured as liquid drops and then raised by 28% (the median by which the solid metals' calculated surface energies exceed their liquids' measured surface tensions), were 1.3 J/m² too high on average, and their differences hardly beat predicting none (1.15 against 1.26 J/m²). The work functions of 41 faces, nearly all of elements, were 0.31 eV off, and 0.11 eV too low on average. Works between other compounds, and the distance, are unchecked. About a fifth of the library was added after this comparison: most of its magnets, ordered alloys and semimetals, every crystal of over 24 atoms, and those with Pr, Nd or a noble gas.", "properties": {"work of separation": {"bar": "missed, with an error in a change of 1.18 J/m², against a bar of 0.45 and 1.44 for predicting no change", "least_change_taken_as_resolved": "1.45 J/m²"}, "contact potential": {"bar": "missed, with an error in a change of 0.41 eV, against a bar of 0.30 and 0.82 for predicting no change", "least_change_taken_as_resolved": "0.45 eV"}}}, "no_result": "In the learned potential PET-MAD the two crystals' atoms mix at once, so the search found no abrupt interface."}